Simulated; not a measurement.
{"formula": "NaLaGa4S8", "space_group": "Fddd", "property": "point defect", "of": {"defect": "Ga on La's site", "site": ["La", "8b", 0.125, 0.125, 0.625]}, "method": {"name": "HSE06 supercell at one k-point, with the atoms held where r²SCAN left them after a search in PBEsol, and corrected for its size", "program": "VASP 6.6.1, with our DFT code for the band gap and the permittivities, and pydefect 0.10.1 for the correction"}, "notes": ["An electron that might trap itself beside it wasn't sought. This Ga has no valence electron left to give once the defect's charge is 0, so at +2 and +4 the further holes are on the host's atoms. Only the nearest neighbours are listed, so longer bonds may be left out.", "The remaining notes are on the crystal's structure and ground state.", "The gap in r²SCAN is typically 20 to 30% too narrow, by our tests."], "caution": "Some of these results are doubtful; see the notes after them.", "values": {"host_band_gap_eV": 3.22, "stable_charges": null, "transition_levels": [{"charges": "+4/+2", "above_valence_band_eV": null, "below_conduction_band_eV": null}, {"charges": "+2/0", "above_valence_band_eV": null, "below_conduction_band_eV": null}, {"charges": "0/-2", "above_valence_band_eV": null, "below_conduction_band_eV": null}]}, "structure": {"origin_choice": 2, "cell": {"a": 12.205, "b": 20.365, "c": 20.518}, "sites": [["Na", "16g", 0.125, 0.125, 0.3719], ["La", "8a", 0.125, 0.125, 0.125], ["La", "8b", 0.125, 0.125, 0.625], ["Ga", "32h", 0.0855, 0.3047, 0.2501], ["Ga", "32h", 0.1244, 0.2612, 0.7522], ["S", "32h", 0.0034, 0.3438, 0.4974], ["S", "32h", 0.0022, 0.0016, 0.0838], ["S", "32h", 0.0042, 0.0019, 0.5834], ["S", "32h", 0.0149, 0.0802, 0.751]], "relaxed_in": "r²SCAN", "starting_structure": "a calculated one from the Materials Project"}, "ground_state": {"method": "r²SCAN", "program": "our DFT code", "energy_above_hull_meV_per_atom": 0, "magnetic_order": "none"}, "notes_on_the_results": {"notes": ["Charges from +4 to −2 were calculated, in a supercell of 56 atoms whose images lie 11.9 Å apart. There, at one mean-value k-point, away from Γ, VASP relaxed 28 defect structures with PBEsol, and then, with r²SCAN, the best at each charge that the defect held. A relaxation stops, often at its first step in the second functional, once it is predicted to gain under 4 meV more in the first or 8 meV in the second, and that gain is counted. One that runs out of steps may have up to 50 meV left. The size correction (after Kumagai and Oba) uses a static permittivity of 9.1 to 11.0 by axis. Of two sites it is on the one that is lowest at a charge of 0, by 0.47 eV in PBEsol. Its other charges were started only there, and on another site its levels may differ.", "VASP then ran HSE06 on seven of the defect's structures and on the perfect cell, with the atoms held. Those are the states that were stable in r²SCAN or might become so, and the hybrid hasn't tested any other charge. The valence-band top is the perfect cell's highest level, moved by r²SCAN's step from its k-point to the true top, and the gap of 3.2 eV is HSE06's by our DFT code.", "As the Fermi level rises through the gap, the defect's charge seems to go from +4 to +2, then 0, then −2. (+4/+2) isn't settled: at a charge of +3, its electron might trap itself in so polar a crystal, and no distortion that would trap it was calculated. Whatever that state's energy, the charges +4 and +2 cross 0.28 eV above the valence-band top and 2.95 eV below the conduction-band bottom. The charge of +2 may not be stable at all, since the state at a charge of +3 may lie lower. (+2/0) isn't settled, and came out 0.99 eV above the valence-band top and 2.23 eV below the conduction-band bottom. It takes more than one electron at once (negative U), and there the charge +1 lies 0.45 eV higher. (0/−2) isn't settled, and came out 1.78 eV above the valence-band top and 1.44 eV below the conduction-band bottom. It takes more than one electron at once, but there the charge −1 lies 0.06 eV higher, so near that a negative U isn't shown.", "Counting from the valence-band top, the study from r²SCAN's energies, in the same gap, has (+4/+2) unsettled at 0.25 eV; (+2/0) at 0.90 eV; (0/−1) at 1.77 eV; (−1/−2) at 1.81 eV.", "At a charge of 0, it has 5 S at 2.34 to 2.64 Å, where La had 8 S at 3.04 Å (of which 3 S are now 3.88 to 4.04 Å away), and lies 1.1 Å off the site. At a charge of −2, it has 8 S at 3.10 to 3.14 Å and 4 Ga at 3.76 Å, where La had 8 S at 3.04 Å and 4 Ga at 3.81 Å. At a charge of +2, it has 5 S at 2.35 to 2.82 Å, where La had 8 S at 3.04 Å (of which 3 S are now 3.44 to 4.38 Å away), and lies 1.0 Å off the site, and one S atom has moved 1.9 Å towards the defect's site, and two S have formed a bond of 2.08 Å. At a charge of +4, it has 5 S at 2.42 to 2.78 Å, where La had 8 S at 3.04 Å (of which 3 S are now 3.50 to 3.69 Å away), and lies 1.1 Å off the site, and one S atom has moved 3.2 Å off its site, and two S have formed a bond of 2.11 Å.", "At a charge of +4 and +2 at least one starting structure didn't settle, or rearranged the whole cell, and is left out. Much of the conduction-band bottom lies on La, whose 4f levels r²SCAN misplaces, so the defect's levels are less sure than usual.", "HSE06 often makes so wide a gap too narrow, by a few tenths of an eV or, in the widest, by over 2 eV, so levels may lie further from one edge or both than is given, and one just inside the true gap may be missed."], "on_the_method": {"known_error": "This sort of defect wasn't checked systematically, but donors' levels deeper than 0.1 eV were 0.3 eV from measured ones on average, and anion vacancies' 0.5 eV."}}, "run_times": {"this_property": ["Our DFT code, r²SCAN single point (56 atoms, 2×2×2 k-mesh): 27 s on 4 vCPUs (AMD EPYC).", "Our DFT code, HSE06 single point (56 atoms, 4 k-points): 2.7 min on 32 vCPUs (Intel Xeon).", "Our DFT code, r²SCAN single point with band energies (56 atoms, 3×3×3 k-mesh, bands at 4 k-points): 14 s on 16 vCPUs (AMD EPYC).", "Our DFT code, r²SCAN DFPT Γ-point phonons, permittivity and Born charges with their ground state (56 atoms, 16 k-points, further k-points of its own for the field's response): 8.1 min on 16 vCPUs (AMD EPYC).", "pydefect, finite-size charge corrections, 44 runs: 1 to 3 s each on 4 vCPUs (AMD EPYC), summing to 91 s.", "Its runs, timed or not, include those on the perfect crystal, and the semilocal search for the defect's structures."]}}